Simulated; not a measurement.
{"formula": "Li2IrO3", "space_group": "C2/m", "property": "the elastic constants, and the bulk, shear and Young's moduli, in a hybrid", "method": {"name": "small strains in a hybrid, starting from the crystal as relaxed in HSEsol", "program": "dft", "run_in": "HSEsol", "as_run": ["The DFT code strained the relaxed crystal in HSEsol. Its stresses aren't corrected for its coarse k-mesh, since we make no such correction for a magnetic insulator."], "in_general": "The crystal is strained slightly along each independent direction, in the hybrid that relaxed it and its own magnetic order. Each cell's atoms are relaxed on a coarse k-mesh, and r²SCAN's change of stress on a fine one corrects for that, except in a magnetic or correlated insulator, or where a strain nearly closes r²SCAN's gap. The moduli are Hill's means at 0 K. The DFT code relaxes the crystal and each strained cell's atoms, and gives the stresses. Our own scripts combine them and fit the constants."}, "notes": ["The DFT code strained the relaxed crystal in HSEsol. Its stresses aren't corrected for its coarse k-mesh, since we make no such correction for a magnetic insulator."], "values": {"bulk_modulus_in_GPa": 110, "shear_modulus_in_GPa": 56, "Young's_modulus_in_GPa": 143}, "structure": {"cell": {"a": 5.042, "b": 8.771, "c": 5.055, "beta": 109.21}, "sites": [["Li", "2a", 0, 0, 0], ["Li", "2d", 0, 0.5, 0.5], ["Li", "4g", 0, 0.3431, 0], ["Ir", "4h", 0, 0.1692, 0.5], ["O", "4i", 0.2333, 0, 0.7322], ["O", "8j", 0.2516, 0.1718, 0.2651]], "relaxed_in": "HSEsol", "starting_structure": "a calculated one from the Open Quantum Materials Database"}, "notes_on_the_results": {"notes": ["Elastic constants in GPa (atoms relaxed under strains of about 1%, x along a and y in the plane of a and b, averaged over magnetic domains): C₁₁ = 162, C₁₂ = 84.4, C₁₃ = 62.6, C₂₂ = 197, C₂₃ = 73.4, C₃₃ = 198, C₄₄ = 53.3, C₅₅ = 51.2, C₆₆ = 69.0, C₁₅ = 11.9, C₂₅ = −7.7, C₃₅ = 2.2, C₄₆ = −7.8.", "A polycrystal, by Hill's mean: bulk modulus 110 GPa, shear modulus 55.8 GPa, Young's modulus 143 GPa, Poisson's ratio 0.28."]}, "run_times": {"this_calculation": ["HSEsol relaxation in a fixed cell for the elastic constants, 13 runs (24 atoms, 50 k-points, spin-polarised): from 23 min (7 steps) to 94 min (10 steps) on 16 vCPUs, summing to 9.0 h."]}}